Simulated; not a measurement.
{"formula": "Mg3Sn2", "space_group": "R-3c", "property": "Mössbauer parameters", "of": {"nucleus": "119Sn"}, "method": {"name": "r²SCAN", "program": "dft", "known_error": "In our tests its isomer shifts missed 27 measured ones by 0.12 mm/s on average, and its splittings were typically a quarter off, and too large for tin(II)."}, "notes": ["The parameters are for atoms at rest. Velocities are for the γ ray of 23.87 keV. The splitting has the sign of eQVzz, for the excited level's tabulated quadrupole moment Q of −132 mb (Stone, IAEA, INDC(NDS)-0833, 2021).", "The isomer shift is against CaSnO₃ or SnO₂, from the density at the nucleus by a straight line that is fitted to the measured shifts of 27 sites. How well it ranks similar crystals hasn't been tested.", "Spin–orbit coupling is left out, which can move the gradients at and beside Sn. In our tests it moved some heavy elements' by next to nothing, and Bi's in Bi₂Se₃ by over half.", "The remaining notes are on the crystal's structure and ground state.", "r²SCAN puts grey tin, the reference for Sn, about 0.1 eV per atom too far below white tin, the metal (against the real difference in Mehl et al., arXiv:2010.07168). So a metal's formation energy can be about 0.1 eV too high for each Sn atom, as our fit to measured intermetallics also finds, with a wide scatter. That changes its energy above the hull only where elemental Sn is a competing phase."], "values": {"sites": {"Sn": {"isomer_shift_mm_per_s": 1.92, "quadrupole_splitting_mm_per_s": -1.64, "Vzz_1e21_V_per_m2": 19.8, "asymmetry": 0, "Vzz_axis": "along c (towards a neighbouring Sn)"}}}, "structure": {"cell": {"a": 7.992, "c": 13.614}, "sites": [["Mg", "18e", 0.2828, 0, 0.25], ["Sn", "12c", 0, 0, 0.1088]], "relaxed_in": "r²SCAN", "starting_structure": "a calculated one from the Alexandria database"}, "ground_state": {"method": "r²SCAN", "program": "dft", "energy_above_hull_meV_per_atom": 86, "magnetic_order": "none"}, "notes_on_the_results": {"notes": ["By Löwdin's projections, Sn's valence shell holds 1.67 s and 4.07 p electrons, of which the p orbital along the axis of Vzz holds 1.04 electrons, and the two across it 1.52 each on average. These counts move charge from anions to cations, so they compare only between sites with like neighbours, and to about 0.03 electron. In our tests such counts followed large changes of a gradient, but not always those of about 10%. In a few test crystals an s electron was worth about +3.6 mm/s of shift, and a p electron −0.4."]}, "run_times": {"this_property": ["r²SCAN single point with electric field gradients, 2 runs (10 atoms): 9 s (704 k-points) and 14 s (1,944 k-points) on 16 vCPUs (AMD EPYC).", "r²SCAN single point (10 atoms, 400 k-points): 26 s on 4 vCPUs (AMD EPYC).", "Together these used 7.9 vCPU-minutes."]}}